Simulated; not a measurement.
{"formula": "SrAc2HfO6", "space_group": "R3", "property": "effective masses", "method": {"name": "r²SCAN without spin–orbit coupling or phonons, as the bare bands' conductivity masses, averaged over each edge's carriers at 300 K", "program": "The DFT code and BoltzTraP2 26.3.1"}, "notes": ["A carrier's mass is the harmonic mean over directions.", "The distance to the next band is the least at one k-point, among the states within 0.1 eV of the edge.", "Spin–orbit coupling on its heavy atoms can change the masses markedly.", "Coordinates of k are in the reciprocal axes of the conventional cell.", "The remaining notes are on the crystal's structure and ground state.", "The gap in r²SCAN is typically 20 to 30% too narrow, by our tests."], "caution": "Some of these results are doubtful; see the notes after them.", "structure": {"cell": {"a": 6.138, "c": 15.117}, "sites": [["Sr", "3a", 0, 0, 0], ["Ac", "3a", 0, 0, 0.2333], ["Ac", "3a", 0, 0, 0.7327], ["Hf", "3a", 0, 0, 0.5072], ["O", "9b", 0.0255, 0.7494, 0.5993], ["O", "9b", 0.0713, 0.3437, 0.1084]], "relaxed_in": "r²SCAN", "starting_structure": "a calculated one from the Alexandria database"}, "values": {"electron_mass_mₑ": 0.41, "electron_masses_by_direction_mₑ": {"in the ab plane": 0.47, "along c": 0.33}, "electron_density_of_states_mass_mₑ": 0.41, "effective_density_of_conduction_states_at_300_K_per_cm3": 6.5e+18, "conduction_bottom_at": "Γ", "distance_to_the_next_conduction_band_eV": 1.26, "hole_mass_mₑ": 3.5, "hole_masses_by_direction_mₑ": {"in the ab plane": 2.6, "along c": 11}, "hole_density_of_states_mass_mₑ": 10, "effective_density_of_valence_states_at_300_K_per_cm3": 8.1e+20, "valence_top_at": "near k = (0.52, −0.43, 0.67)", "distance_to_the_next_valence_band_eV": 0.07}, "ground_state": {"method": "r²SCAN", "program": "dft", "energy_above_hull_meV_per_atom": 54, "magnetic_order": "none"}, "notes_on_the_results": {"on_the_method": {"known_error": "We have no test on bands as narrow as its holes', whose masses depend strongly on the functional, and whose real carriers often hop as small polarons, while in our tests the electrons' masses of 12 semiconductors were 8% off HSE06's."}}, "run_times": {"this_property": ["r²SCAN single point with band energies, 3 runs (10 atoms, 4×4×4 k-mesh): from 14 s (bands at 1 k-point) to 38 s (bands at 58 k-points) on 4 vCPUs (Intel Xeon), summing to 83 s.", "r²SCAN single point with band energies, 4 runs (10 atoms, 4×4×4 k-mesh): from 33 s (bands at 320 k-points) to 37 s (bands at 304 k-points) on 16 vCPUs (Intel Xeon), summing to 2.4 min.", "BoltzTraP2, band interpolation and Boltzmann transport (10 atoms, 5 bands, 652 irreducible k-points): 38 s on 4 vCPUs (AMD EPYC).", "Together these used 46 vCPU-minutes."]}}